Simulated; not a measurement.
{"material": "amorphous C₄₄Si₃₆H₂₀ at 2.317 g/cm³", "nominal_atomic_percent": {"C": 44.0, "H": 20.0, "Si": 36.0}, "how_its_cells_were_made": "Learned potentials (NEPs) cooled 6 melts of about 118 atoms (starting temperature 3600 to 4000 K) at 7.9 to 34 K/ps, at the stated density. Of several coolings of each, the amorphous one of lowest energy was annealed by the learned potential PET-MAD. The amorphous ones were 6 from the NEP fitted to PBEsol. VASP, in r²SCAN+rVV10 without spin, then relaxed each glass's atoms at 0 K. Springs hindered gas molecules from forming while it was hot. The density is an input. So fast a quench leaves far more dangling bonds than a real film has, and the composition may really crystallise or unmix.", "cell": "Number 1 of 6. One cell's values scatter about the glass's.", "atoms_in_the_cell": {"C": 52, "H": 24, "Si": 43}, "structure": {"method": "A learned potential's quench, last relaxed in r²SCAN+rVV10 by our DFT code.", "cubic_cell_side_angstrom": 10.998, "positions_angstrom": {"C": [[0.43, 4.45, 10.58], [2.47, 0.13, 6.23], [5.12, 5.93, 5.82], [9.46, 3.84, 8.12], [6.72, 8.07, 6.58], [2.42, 8.96, 4.5], [0.21, 4.27, 5.61], [4.16, 2.7, 7.42], [5.54, 3.57, 4.12], [3.39, 0.97, 3.2], [9.02, 1.13, 9.12], [8.47, 6.47, 4.49], [3.57, 8.19, 7.07], [0.27, 5.49, 2.59], [5.03, 10.29, 5.02], [2.77, 5.76, 4.75], [3.46, 3.41, 6.43], [4.35, 8.61, 10.26], [0.39, 10.42, 8.04], [10.53, 10.2, 3.68], [8.93, 0.42, 1.83], [2.47, 6.07, 8.81], [2.66, 6.36, 0.58], [7.41, 8.99, 3.31], [8.73, 3.03, 3.83], [10.4, 6.63, 7.19], [10.27, 1.35, 6.06], [0.33, 2.3, 1.67], [6.08, 0.08, 10.65], [6.69, 2.71, 9.38], [2.5, 5.44, 7.61], [0.53, 7.67, 10.07], [6.53, 5.1, 8.17], [9.53, 8.09, 1.66], [6.8, 10.88, 7.72], [1.37, 8.54, 1.73], [6.23, 1.0, 2.72], [7.32, 2.66, 6.56], [9.05, 9.21, 5.96], [9.7, 2.02, 10.17], [3.67, 0.34, 1.8], [5.18, 0.83, 5.48], [8.09, 5.45, 5.52], [1.23, 2.49, 8.15], [9.0, 8.9, 8.89], [0.58, 9.04, 7.31], [10.93, 10.47, 10.82], [1.81, 8.56, 9.86], [7.88, 0.38, 4.68], [0.08, 7.39, 4.42], [5.27, 10.49, 7.87], [3.03, 0.38, 9.54]], "H": [[5.33, 8.2, 10.52], [5.02, 2.42, 0.74], [3.78, 10.25, 1.9], [2.51, 1.61, 3.18], [0.3, 2.05, 2.74], [1.38, 2.23, 1.37], [5.25, 6.52, 4.9], [8.97, 2.71, 10.63], [6.04, 2.97, 10.21], [8.23, 4.92, 10.43], [3.5, 5.67, 0.6], [9.35, 4.17, 1.33], [8.49, 8.56, 9.79], [6.99, 8.25, 2.63], [8.66, 7.75, 1.08], [10.95, 0.08, 3.17], [8.94, 3.82, 3.11], [5.83, 5.51, 8.91], [5.66, 4.03, 3.12], [4.51, 7.5, 3.27], [3.28, 3.21, 9.95], [0.47, 6.37, 7.19], [6.58, 10.19, 0.06], [2.83, 0.49, 1.12]], "Si": [[8.02, 1.38, 3.1], [5.14, 9.11, 6.6], [10.86, 4.12, 1.28], [1.48, 10.39, 9.64], [2.83, 8.23, 0.38], [0.9, 5.61, 4.4], [7.91, 9.27, 7.43], [7.17, 0.91, 9.33], [9.87, 6.75, 3.11], [5.99, 3.29, 7.78], [7.37, 3.71, 5.0], [4.23, 4.52, 5.09], [6.68, 6.19, 6.69], [4.6, 10.41, 9.63], [10.87, 3.28, 9.34], [3.1, 7.32, 3.75], [7.89, 4.22, 9.16], [9.7, 5.03, 6.7], [2.87, 2.12, 9.01], [1.66, 3.85, 6.92], [5.01, 1.78, 3.88], [6.46, 10.45, 3.82], [10.27, 1.0, 0.7], [3.22, 7.84, 8.9], [4.09, 0.74, 6.97], [1.68, 6.7, 2.06], [3.46, 6.46, 6.4], [8.99, 2.18, 7.43], [9.03, 9.7, 2.52], [0.87, 0.91, 7.06], [3.25, 10.63, 4.53], [10.21, 2.83, 4.98], [10.96, 8.7, 0.56], [6.88, 0.94, 6.11], [5.32, 1.0, 1.11], [2.18, 9.22, 6.4], [9.93, 10.51, 9.21], [9.53, 10.78, 5.16], [1.36, 5.93, 10.28], [0.87, 8.9, 3.52], [10.49, 8.11, 6.04], [7.83, 8.2, 4.97], [10.57, 7.89, 8.52]]}}, "density": {"method": "It's an input.", "g_per_cm3": 2.32}, "pressure": {"method": "The static pressure at that density, in r²SCAN+rVV10 by our DFT code.", "known_error": "It was within 1.5 GPa of VASP's in 19 films. It depends on the quench, and isn't a prediction of a deposited film's stress.", "gpa": -0.9}, "thermal_conductivity": {"method": "Calculated by the harmonic theory of Allen and Feldman, in r²SCAN+rVV10 without spin, by our plane-wave PAW DFT code. That relaxed the cell's atoms again at its volume, to 0.003 eV/Å, and found its force constants by perturbation theory, at 500 eV and the k-point (¼, ¼, ¼). They were interpolated to 4×4×4 wavevectors. The long-ranged forces of the Born charges are left out in this cell, where the filled and empty levels at that k-point, which may be a defect's, lie within 0.5 eV, and the levels there are smeared by 0.05 eV. A mode's diffusivity sums its couplings to the others by the heat flux, and we gave that sum's delta function a Gaussian's standard deviation of 1.8 meV, which is four spacings of the lower half of the modes. The modes have Bose–Einstein statistics, and the structure is frozen at every temperature. Anharmonicity, the long free paths of sound waves, any electrons' heat and a film's interfaces are left out.", "known_error": "It failed its check, and can read far too low. For 17 films of silicon nitride, silicon and carbon at room temperature, it gave a median 0.7 of the measured value, and 0.4 to 1.0 for eight in ten. It told them apart no better than one constant does. Hydrogenated silicon came out at a third of the measured value, and a bulk diamond-like carbon at under a tenth. Three carbon films read 0.8 to 1.5 at room temperature, and 0.4 to 0.9 at 100 K.", "cautions": ["Some of these results are doubtful; see the notes after them."], "at_300_k_w_per_m_k": 0.929, "along_x_y_and_z_at_300_k_w_per_m_k": [0.938, 0.995, 0.854], "by_temperature_w_per_m_k": {"100 K": 0.381, "150 K": 0.593, "200 K": 0.746, "250 K": 0.853, "300 K": 0.929, "400 K": 1.02, "500 K": 1.08, "600 K": 1.11}, "notes_on_the_results": {"cautions": ["In this cell, halving or doubling the Gaussian changes the value at 100 K by 19%."]}}, "run_times": ["r²SCAN+rVV10 relaxation, perturbation theory and Allen–Feldman sums in our DFT code (119 atoms): 648 s on 16 vCPUs (AMD EPYC)."]}